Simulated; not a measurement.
{"formula": "Th2O(PO4)2", "space_group": "Cmce", "property": "infrared spectrum", "method": {"name": "r²SCAN, from the harmonic vibrations at Γ and the Born charges", "program": "dft", "known_error": "In our tests of r²SCAN on 200 measured infrared and Raman lines of 41 crystals, half of the frequencies were within 1.6% and nine in ten within 7%, soft ones worst, but no intensity was compared with a measurement."}, "notes": ["By symmetry, the optical modes are 11Ag + 7B1g + 7B2g + 11B3g, seen in Raman spectra alone; 12B1u + 12B2u + 7B3u, seen in infrared spectra alone; and 8Au, seen in neither.", "Only a few kinds of bond are examined in naming a mode's motion, so it may also stretch others.", "The lines are at their harmonic, transverse frequencies. Stability away from Γ wasn't calculated. Intensities are areas, averaged over directions and for a mole of the formula as it's written. A relative one has the largest as 100, and is null where symmetry forbids the line. Brackets give the direction of the field that is absorbed. Only the main shares of the kinetic energy are given.", "The values leave out spin–orbit coupling.", "The remaining notes are on the crystal's structure and ground state.", "The gap in r²SCAN is typically 20 to 30% too narrow, by our tests."], "caution": "Some of these results are doubtful; see the notes after them.", "values": {"infrared_active_lines": 31, "strongest_line_cm-1": 918, "its_intensity_km_per_mol": 2562, "total_intensity_km_per_mol": 14398, "highest_polar_longitudinal_frequency_cm-1": 1223, "lines": [{"frequency_cm-1": 34, "symmetry": "Au", "relative_intensity": null, "raman_active": false, "kinetic_energy": "Th 63%, O 29%"}, {"frequency_cm-1": 46, "symmetry": "B1u (∥ c)", "relative_intensity": 0, "raman_active": false, "kinetic_energy": "Th 72%, O 21%"}, {"frequency_cm-1": 64, "symmetry": "B3u (∥ a)", "relative_intensity": 0, "raman_active": false, "kinetic_energy": "O 98%", "motion": "turns PO₄ groups"}, {"frequency_cm-1": 72, "symmetry": "Au", "relative_intensity": null, "raman_active": false, "kinetic_energy": "O 87%", "motion": "turns PO₄ groups"}, {"frequency_cm-1": 93, "symmetry": "B1g", "relative_intensity": null, "raman_active": true, "kinetic_energy": "Th 59%, O 28%"}, {"frequency_cm-1": 95, "symmetry": "Ag", "relative_intensity": null, "raman_active": true, "kinetic_energy": "Th 86%"}, {"frequency_cm-1": 97, "symmetry": "B2g", "relative_intensity": null, "raman_active": true, "kinetic_energy": "Th 53%, O 35%"}, {"frequency_cm-1": 113, "symmetry": "B3g", "relative_intensity": null, "raman_active": true, "kinetic_energy": "O 84%, Th 16%", "motion": "turns PO₄ groups"}, {"frequency_cm-1": 116, "symmetry": "B2u (∥ b)", "relative_intensity": 0, "raman_active": false, "kinetic_energy": "O 54%, Th 46%"}, {"frequency_cm-1": 128, "symmetry": "B1g", "relative_intensity": null, "raman_active": true, "kinetic_energy": "O 92%", "motion": "turns PO₄ groups"}, {"frequency_cm-1": 129, "symmetry": "Au", "relative_intensity": null, "raman_active": false, "kinetic_energy": "O 80%"}, {"frequency_cm-1": 131, "symmetry": "B3g", "relative_intensity": null, "raman_active": true, "kinetic_energy": "Th 70%, O 25%"}, {"frequency_cm-1": 134, "symmetry": "B2g", "relative_intensity": null, "raman_active": true, "kinetic_energy": "O 95%", "motion": "turns PO₄ groups"}, {"frequency_cm-1": 139, "symmetry": "Ag", "relative_intensity": null, "raman_active": true, "kinetic_energy": "O 89%", "motion": "turns PO₄ groups"}, {"frequency_cm-1": 142, "symmetry": "B1u (∥ c)", "relative_intensity": 0, "raman_active": false, "kinetic_energy": "O 98%", "motion": "turns PO₄ groups"}, {"frequency_cm-1": 149, "symmetry": "B2g", "relative_intensity": null, "raman_active": true, "kinetic_energy": "O 58%, Th 38%"}, {"frequency_cm-1": 153, "symmetry": "Ag", "relative_intensity": null, "raman_active": true, "kinetic_energy": "O 47%, Th 36%, P 16%"}, {"frequency_cm-1": 156, "symmetry": "B3u (∥ a)", "relative_intensity": 16, "raman_active": false, "kinetic_energy": "O 69%, Th 22%"}, {"frequency_cm-1": 157, "symmetry": "B1u (∥ c)", "relative_intensity": 0, "raman_active": false, "kinetic_energy": "O 91%"}, {"frequency_cm-1": 157, "symmetry": "B2u (∥ b)", "relative_intensity": 1, "raman_active": false, "kinetic_energy": "O 61%, Th 37%"}, {"frequency_cm-1": 163, "symmetry": "B3g", "relative_intensity": null, "raman_active": true, "kinetic_energy": "Th 66%, O 24%"}, {"frequency_cm-1": 177, "symmetry": "B1g", "relative_intensity": null, "raman_active": true, "kinetic_energy": "O 61%, Th 30%"}, {"frequency_cm-1": 179, "symmetry": "Au", "relative_intensity": null, "raman_active": false, "kinetic_energy": "O 92%"}, {"frequency_cm-1": 183, "symmetry": "B3u (∥ a)", "relative_intensity": 4, "raman_active": false, "kinetic_energy": "O 99%"}, {"frequency_cm-1": 189, "symmetry": "B2u (∥ b)", "relative_intensity": 0, "raman_active": false, "kinetic_energy": "O 92%"}, {"frequency_cm-1": 198, "symmetry": "B3g", "relative_intensity": null, "raman_active": true, "kinetic_energy": "O 50%, Th 37%", "motion": "shifts PO₄ groups"}, {"frequency_cm-1": 200, "symmetry": "B1u (∥ c)", "relative_intensity": 6, "raman_active": false, "kinetic_energy": "O 62%, Th 22%, P 16%", "motion": "shifts PO₄ groups"}, {"frequency_cm-1": 203, "symmetry": "B2u (∥ b)", "relative_intensity": 27, "raman_active": false, "kinetic_energy": "O 55%, Th 33%", "motion": "shifts PO₄ groups"}, {"frequency_cm-1": 206, "symmetry": "Ag", "relative_intensity": null, "raman_active": true, "kinetic_energy": "Th 50%, O 41%"}, {"frequency_cm-1": 223, "symmetry": "B1u (∥ c)", "relative_intensity": 28, "raman_active": false, "kinetic_energy": "O 63%, Th 25%", "motion": "shifts PO₄ groups"}, {"frequency_cm-1": 232, "symmetry": "B2u (∥ b)", "relative_intensity": 0, "raman_active": false, "kinetic_energy": "O 71%, P 21%", "motion": "shifts PO₄ groups"}, {"frequency_cm-1": 234, "symmetry": "Ag", "relative_intensity": null, "raman_active": true, "kinetic_energy": "O 66%, P 20%", "motion": "shifts PO₄ groups"}, {"frequency_cm-1": 253, "symmetry": "Au", "relative_intensity": null, "raman_active": false, "kinetic_energy": "O 81%"}, {"frequency_cm-1": 254, "symmetry": "B2g", "relative_intensity": null, "raman_active": true, "kinetic_energy": "O 81%", "motion": "stretches Th–O"}, {"frequency_cm-1": 254, "symmetry": "B3u (∥ a)", "relative_intensity": 15, "raman_active": false, "kinetic_energy": "O 85%", "motion": "turns PO₄ groups"}, {"frequency_cm-1": 263, "symmetry": "B1g", "relative_intensity": null, "raman_active": true, "kinetic_energy": "O 90%", "motion": "turns PO₄ groups"}, {"frequency_cm-1": 278, "symmetry": "B3g", "relative_intensity": null, "raman_active": true, "kinetic_energy": "O 62%, P 27%", "motion": "shifts PO₄ groups"}, {"frequency_cm-1": 354, "symmetry": "B1g", "relative_intensity": null, "raman_active": true, "kinetic_energy": "O 100%", "motion": "bends PO₄ groups"}, {"frequency_cm-1": 368, "symmetry": "B2g", "relative_intensity": null, "raman_active": true, "kinetic_energy": "O 99%", "motion": "bends PO₄ groups"}, {"frequency_cm-1": 373, "symmetry": "B3u (∥ a)", "relative_intensity": 0, "raman_active": false, "kinetic_energy": "O 100%", "motion": "bends PO₄ groups"}, {"frequency_cm-1": 386, "symmetry": "Au", "relative_intensity": null, "raman_active": false, "kinetic_energy": "O 100%", "motion": "bends PO₄ groups"}, {"frequency_cm-1": 419, "symmetry": "Ag", "relative_intensity": null, "raman_active": true, "kinetic_energy": "O 98%", "motion": "bends PO₄ groups"}, {"frequency_cm-1": 420, "symmetry": "B2u (∥ b)", "relative_intensity": 8, "raman_active": false, "kinetic_energy": "O 97%", "motion": "bends PO₄ groups"}, {"frequency_cm-1": 424, "symmetry": "B1u (∥ c)", "relative_intensity": 0, "raman_active": false, "kinetic_energy": "O 98%", "motion": "bends PO₄ groups"}, {"frequency_cm-1": 426, "symmetry": "B3g", "relative_intensity": null, "raman_active": true, "kinetic_energy": "O 99%", "motion": "bends PO₄ groups"}, {"frequency_cm-1": 530, "symmetry": "B3u (∥ a)", "relative_intensity": 5, "raman_active": false, "kinetic_energy": "O 70%, P 30%", "motion": "bends PO₄ groups"}, {"frequency_cm-1": 534, "symmetry": "B1g", "relative_intensity": null, "raman_active": true, "kinetic_energy": "O 67%, P 32%", "motion": "bends PO₄ groups"}, {"frequency_cm-1": 546, "symmetry": "B1u (∥ c)", "relative_intensity": 0, "raman_active": false, "kinetic_energy": "O 68%, P 31%", "motion": "bends PO₄ groups"}, {"frequency_cm-1": 547, "symmetry": "Au", "relative_intensity": null, "raman_active": false, "kinetic_energy": "O 73%, P 27%", "motion": "bends PO₄ groups"}, {"frequency_cm-1": 552, "symmetry": "B2g", "relative_intensity": null, "raman_active": true, "kinetic_energy": "O 71%, P 28%", "motion": "bends PO₄ groups"}, {"frequency_cm-1": 555, "symmetry": "B2u (∥ b)", "relative_intensity": 0, "raman_active": false, "kinetic_energy": "O 67%, P 32%", "motion": "bends PO₄ groups"}, {"frequency_cm-1": 563, "symmetry": "B3g", "relative_intensity": null, "raman_active": true, "kinetic_energy": "O 67%, P 32%", "motion": "bends PO₄ groups"}, {"frequency_cm-1": 564, "symmetry": "Ag", "relative_intensity": null, "raman_active": true, "kinetic_energy": "O 68%, P 31%", "motion": "bends PO₄ groups"}, {"frequency_cm-1": 585, "symmetry": "B1u (∥ c)", "relative_intensity": 2, "raman_active": false, "kinetic_energy": "O 78%, P 21%", "motion": "bends PO₄ groups"}, {"frequency_cm-1": 586, "symmetry": "B2u (∥ b)", "relative_intensity": 39, "raman_active": false, "kinetic_energy": "O 75%, P 25%", "motion": "bends PO₄ groups"}, {"frequency_cm-1": 609, "symmetry": "B3g", "relative_intensity": null, "raman_active": true, "kinetic_energy": "O 70%, P 30%", "motion": "bends PO₄ groups"}, {"frequency_cm-1": 623, "symmetry": "Ag", "relative_intensity": null, "raman_active": true, "kinetic_energy": "O 69%, P 30%", "motion": "bends PO₄ groups"}, {"frequency_cm-1": 659, "symmetry": "B1u (∥ c)", "relative_intensity": 40, "raman_active": false, "kinetic_energy": "O 80%, P 19%", "motion": "stretches Th–O"}, {"frequency_cm-1": 699, "symmetry": "B2u (∥ b)", "relative_intensity": 25, "raman_active": false, "kinetic_energy": "O 94%", "motion": "stretches Th–O"}, {"frequency_cm-1": 918, "symmetry": "B3u (∥ a)", "relative_intensity": 100, "raman_active": false, "kinetic_energy": "O 59%, P 41%", "motion": "stretches P–O antisymmetrically"}, {"frequency_cm-1": 920, "symmetry": "Au", "relative_intensity": null, "raman_active": false, "kinetic_energy": "O 58%, P 42%", "motion": "stretches P–O antisymmetrically"}, {"frequency_cm-1": 949, "symmetry": "B1g", "relative_intensity": null, "raman_active": true, "kinetic_energy": "O 61%, P 39%", "motion": "stretches P–O antisymmetrically"}, {"frequency_cm-1": 951, "symmetry": "B2g", "relative_intensity": null, "raman_active": true, "kinetic_energy": "O 60%, P 39%", "motion": "stretches P–O antisymmetrically"}, {"frequency_cm-1": 970, "symmetry": "B1u (∥ c)", "relative_intensity": 8, "raman_active": false, "kinetic_energy": "O 82%, P 18%", "motion": "stretches P–O"}, {"frequency_cm-1": 981, "symmetry": "B2u (∥ b)", "relative_intensity": 23, "raman_active": false, "kinetic_energy": "O 81%, P 19%", "motion": "stretches P–O"}, {"frequency_cm-1": 989, "symmetry": "B3g", "relative_intensity": null, "raman_active": true, "kinetic_energy": "O 89%", "motion": "stretches P–O"}, {"frequency_cm-1": 995, "symmetry": "Ag", "relative_intensity": null, "raman_active": true, "kinetic_energy": "O 83%, P 17%", "motion": "stretches P–O"}, {"frequency_cm-1": 1042, "symmetry": "Ag", "relative_intensity": null, "raman_active": true, "kinetic_energy": "O 71%, P 29%", "motion": "stretches P–O antisymmetrically"}, {"frequency_cm-1": 1043, "symmetry": "B3g", "relative_intensity": null, "raman_active": true, "kinetic_energy": "O 69%, P 31%", "motion": "stretches P–O antisymmetrically"}, {"frequency_cm-1": 1046, "symmetry": "B1u (∥ c)", "relative_intensity": 27, "raman_active": false, "kinetic_energy": "O 75%, P 25%", "motion": "stretches P–O"}, {"frequency_cm-1": 1052, "symmetry": "B2u (∥ b)", "relative_intensity": 95, "raman_active": false, "kinetic_energy": "O 62%, P 38%", "motion": "stretches P–O antisymmetrically"}, {"frequency_cm-1": 1067, "symmetry": "Ag", "relative_intensity": null, "raman_active": true, "kinetic_energy": "O 61%, P 39%", "motion": "stretches P–O antisymmetrically"}, {"frequency_cm-1": 1074, "symmetry": "B2u (∥ b)", "relative_intensity": 2, "raman_active": false, "kinetic_energy": "O 70%, P 30%", "motion": "stretches P–O antisymmetrically"}, {"frequency_cm-1": 1111, "symmetry": "B1u (∥ c)", "relative_intensity": 91, "raman_active": false, "kinetic_energy": "O 63%, P 37%", "motion": "stretches P–O antisymmetrically"}, {"frequency_cm-1": 1223, "symmetry": "B3g", "relative_intensity": null, "raman_active": true, "kinetic_energy": "O 62%, P 38%", "motion": "stretches P–O antisymmetrically"}]}, "structure": {"cell": {"a": 7.219, "b": 9.266, "c": 12.915}, "sites": [["Th", "8f", 0, 0.2072, 0.0725], ["P", "8f", 0, 0.1104, 0.3595], ["O", "4a", 0, 0, 0], ["O", "8f", 0, 0.0519, 0.6236], ["O", "8f", 0, 0.1462, 0.2448], ["O", "16g", 0.167, 0.1822, 0.416]], "relaxed_in": "r²SCAN", "starting_structure": "a calculated one from the Materials Project"}, "ground_state": {"method": "r²SCAN", "program": "dft", "energy_above_hull_meV_per_atom": 9, "magnetic_order": "none"}, "notes_on_the_results": {"notes": ["The second strongest line, at 1052 cm⁻¹, is 95% as strong as the strongest, so a small error could make them change places.", "The Born charges, as means over directions and each element's atoms, are 5.44 for Th, 4.11 for P and −2.12 for O. A line's dipole needn't follow from the mean Born charges, since their principal values run from −5.49 to −0.88 for O."]}, "run_times": {"this_property": ["r²SCAN DFPT Γ-point phonons, permittivity and Born charges with their ground state (26 atoms, 24 k-points, further k-points of its own for the field's response): 84 s on 16 vCPUs (Intel Xeon)."]}}